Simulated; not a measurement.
{"title": "The residual resistivity of RhAl (CsCl type) with H between the sites, 2.8 for each 100 of all its sites", "composition, at.%": {"Rh": 48.6, "Al": 48.6, "H": 2.8}, "the perfect crystal": "RhAl (CsCl type), Pm-3m (221)", "series": ["The residual resistivity of RhAl (CsCl type) with H between the sites", "The residual resistivity of RhAl (CsCl type) with defects, about 3 for each 100 of all the crystal's sites", "The residual resistivity of conductors with H between the sites, about 3 for each 100 of all the crystal's sites"], "method": "The Kubo–Greenwood formula, summed by our own script on the levels and velocities of plane-wave PAW DFT in VASP 6.6.1, in r²SCAN, PBEsol and LDA, all on structures that PBEsol relaxed at 400 eV on 2×2×2 k-points. Each method has one self-consistent run on each cell, on 8 other inequivalent k-points, at 400 eV, with a Gaussian smearing of 0.1 eV and the PBE PAW datasets H, Al and Rh. The runs have no spin, and no moments were tried. A periodic cell conducts perfectly by itself, so each one's conductivity, as a mean over directions, was summed with an added scattering rate η of 0.1 to 0.5 eV (a Lorentzian's half width), and fitted to 1/(ρ + aη) + cη. The result is the cells' mean ρ, and the extrapolation is our own. The atoms are at rest, so it leaves out phonons, as well as grain boundaries, surfaces, spin–orbit coupling and localisation beyond the cell.", "structures found by": "Three supercells of different shapes each had 106 Rh and 106 Al sites. In each, 6 H atoms were put at random, but at least 2.1 Å apart, on images of one place. That place is the lowest that the learned potential PET-MAD found for a lone one, by relaxing it from 4 holes and points between neighbours. Each cell was shaken and relaxed on PET-MAD, and PBEsol then relaxed its atoms and its cell. The disorder is frozen in, and wasn't annealed. We didn't calculate whether the crystal would hold so much, or would hold it in this form, so a real film may instead have other defects, clusters or a second phase.", "our tests": "We compared about 680 of our results with about 3 defects for each 100 sites, in PBEsol, with the dilute limit by another method and program, which they needn't match exactly. In hosts with ample carriers, about 530 defects with no spin gave a median of 0.99 times that limit, with four fifths between 0.78 and 1.22 times, and all between 0.3 and 2.5. Another 70 weak scatterers, whose limit is under 5 µΩ·cm, gave 0.8 to 2.3 times, and 34 that were run with spin 0.2 to 1.9. In semimetals and other hosts with few carriers, 46 gave 0.1 to 3.3 times. That leaves out the cases that we call unresolved and ten whose guests lay in another place, and no larger amount was compared. The functionals share these errors, so their spread is no bound on them.", "lab check": "This method narrowly passed its lab check on crystals. r²SCAN (or PBEsol, for three with moments) was off by a factor of 1.32 on average, where our limit for passing is 1.35, against the measured residual resistivities of 21 crystals with 2 to 26% of vacancies or solutes. It gave 0.6 to 1.3 times the measured value, but 3.5 times for one nitride whose perfect crystal is unstable. It put in the right order all ten pairs that differ only in amount, and whose measured values differ by over 20%. None had interstitials or exchanged atoms, and none was of NiAl, TiN, Ru, Mo, Rh or Ir.", "results": {"r²SCAN": {"the residual resistivity, in µΩ·cm": 15.1, "the same from each cell alone, µΩ·cm": [17.8, 13.9, 13.7], "the same from η of 0.2 to 0.6 eV, µΩ·cm": 17.9, "the same for the perfect crystal, which should give zero, µΩ·cm": 0.7, "states at the Fermi level, per eV and atom": 0.31, "the perfect crystal's states there": 0.23}, "PBEsol": {"the residual resistivity, in µΩ·cm": 14.7, "the same from each cell alone, µΩ·cm": [18.1, 12.7, 13.4], "the same from η of 0.2 to 0.6 eV, µΩ·cm": 17.4, "the same for the perfect crystal, which should give zero, µΩ·cm": 0.7, "states at the Fermi level, per eV and atom": 0.34, "the perfect crystal's states there": 0.25}, "LDA": {"the residual resistivity, in µΩ·cm": 14.6, "the same from each cell alone, µΩ·cm": [18.1, 12.4, 13.3], "the same from η of 0.2 to 0.6 eV, µΩ·cm": 17.2, "the same for the perfect crystal, which should give zero, µΩ·cm": 0.7, "states at the Fermi level, per eV and atom": 0.35, "the perfect crystal's states there": 0.25}}, "the methods' range, as % of their mean": 3, "the resistivity over the number of defects for each 100 of all the sites, µΩ·cm": {"r²SCAN": 5.3, "PBEsol": 5.2, "LDA": 5.2}, "the relaxed cells, in PBEsol": {"density, g/cm³": 8.13, "the perfect crystal's density, g/cm³": 8.22, "swelling over the perfect crystal with as many sites, % by volume (unsure by 0.5 points or more)": 1.2, "a guest's mean number of host atoms within 1.25 times its distance from the second nearest": {"Rh": 2.0}, "the largest principal strain of any cell against the perfect crystal, at equal volumes, % (unsure by up to 2 points)": 0.7, "rms move of the atoms from their sites, Å": 0.05, "shortest and typical distance from an atom of the first element to the nearest of the second, Å": {"H–H": [2.12, 4.51], "H–Al": [2.12, 2.13], "H–Rh": [1.64, 1.65], "Al–Al": [2.91, 2.95], "Al–Rh": [2.45, 2.56], "Rh–Rh": [2.84, 2.96]}}, "the first cell": {"vectors, Å": [[-0.003, -11.887, 6.002], [2.983, -5.952, -12.022], [14.858, 2.971, 2.993]], "atoms, Å": [["H", 14.86, -5.97, -7.53], ["H", 5.96, -11.9, -1.51], ["H", 11.9, -4.47, -9.05], ["H", 4.47, -14.86, -3.05], ["H", 14.86, -8.92, 4.47], ["H", 2.98, -5.93, -7.5], ["Al", 4.46, -10.4, -7.53], ["Al", 4.49, -16.36, -4.57], ["Al", 4.46, -13.37, -4.57], ["Al", 4.44, -13.38, -1.49], ["Al", 4.46, -10.4, -4.54], ["Al", 4.44, -10.39, -1.51], ["Al", 4.45, -10.4, 1.53], ["Al", 4.46, -10.4, 4.5], ["Al", 4.49, -7.45, -7.52], ["Al", 4.48, -7.45, -4.48], ["Al", 4.47, -7.44, -1.5], ["Al", 4.46, -7.43, 1.5], ["Al", 4.46, -7.42, 4.49], ["Al", 4.5, -4.46, -7.49], ["Al", 4.48, -4.45, -4.48], ["Al", 4.46, -4.47, -1.5], ["Al", 4.46, -4.47, 1.5], ["Al", 7.44, -10.41, -7.54], ["Al", 4.45, -13.39, 1.52], ["Al", 4.46, -1.49, -1.5], ["Al", 4.46, -1.49, 1.5], ["Al", 7.47, -16.37, -4.53], ["Al", 7.48, -13.37, -4.56], ["Al", 7.49, -13.39, -1.5], ["Al", 7.45, -10.4, -4.54], ["Al", 7.46, -10.38, -1.51], ["Al", 7.44, -10.39, 1.52], ["Al", 7.44, -10.41, 4.5], ["Al", 7.44, -7.43, -7.52], ["Al", 7.44, -7.44, -4.51], ["Al", 7.43, -7.44, -1.51], ["Al", 7.43, -7.44, 1.49], ["Al", 7.43, -7.43, 4.49], ["Al", 10.4, -13.35, -4.54], ["Al", 7.47, -4.48, -7.51], ["Al", 7.43, -4.46, -4.51], ["Al", 7.43, -4.47, -1.51], ["Al", 7.43, -4.47, 1.49], ["Al", 7.43, -4.46, 4.49], ["Al", 7.44, -13.39, 1.52], ["Al", 7.43, -1.49, -1.5], ["Al", 7.42, -1.52, 1.48], ["Al", 10.4, -7.46, -7.51], ["Al", 7.41, -10.4, 7.47], ["Al", 10.39, -13.35, -1.51], ["Al", 10.4, -10.4, -4.52], ["Al", 10.4, -10.4, -1.52], ["Al", 10.4, -10.4, 1.49], ["Al", 10.4, -10.4, 4.48], ["Al", 10.41, -7.43, -4.52], ["Al", 10.4, -7.43, -1.51], ["Al", 10.4, -7.43, 1.49], ["Al", 10.4, -7.43, 4.49], ["Al", 13.39, -13.35, -4.55], ["Al", 10.4, -4.47, -7.49], ["Al", 10.41, -4.47, -4.51], ["Al", 10.4, -4.47, -1.52], ["Al", 10.4, -4.47, 1.49], ["Al", 10.4, -4.46, 4.49], ["Al", 10.4, -1.49, -4.51], ["Al", 10.4, -1.49, -1.52], ["Al", 10.4, -1.53, 1.45], ["Al", 13.37, -7.49, -7.51], ["Al", 10.41, 1.5, 1.43], ["Al", 13.38, -13.35, -1.51], ["Al", 13.37, -10.39, -4.53], ["Al", 13.36, -10.39, -1.53], ["Al", 13.35, -10.41, 1.46], ["Al", 13.34, -10.42, 4.48], ["Al", 13.36, -7.45, -4.5], ["Al", 13.37, -7.43, -1.52], ["Al", 13.36, -7.42, 1.46], ["Al", 13.35, -7.4, 4.49], ["Al", 13.35, -7.42, 7.51], ["Al", 13.38, -4.44, -7.5], ["Al", 13.36, -4.45, -4.49], ["Al", 13.38, -4.46, -1.51], ["Al", 13.37, -4.46, 1.49], ["Al", 13.37, -4.46, 4.49], ["Al", 16.35, -10.4, -4.53], ["Al", 13.37, -1.49, -4.52], ["Al", 13.38, -1.49, -1.52], ["Al", 13.38, -1.5, 1.46], ["Al", 13.39, -1.51, 4.49], ["Al", 13.37, 1.48, 1.48], ["Al", 16.36, -4.46, -7.55], ["Al", 16.3, -13.38, -1.56], ["Al", 16.33, -10.39, -1.54], ["Al", 16.34, -10.4, 1.47], ["Al", 1.52, -13.4, 1.49], ["Al", 16.37, -7.44, -4.5], ["Al", 16.35, -7.43, -1.52], ["Al", 1.51, -10.4, -1.53], ["Al", 1.51, -10.38, 1.5], ["Al", 1.5, -10.38, 4.52], ["Al", 16.34, -4.47, -4.49], ["Al", 16.33, -4.48, -1.48], ["Al", 1.49, -7.44, -1.5], ["Al", 1.48, -7.43, 1.5], ["Al", 4.47, -13.38, -7.53], ["Al", 16.3, -1.48, -4.5], ["Al", 1.47, -4.45, -4.48], ["Al", 1.49, -4.46, -1.49], ["Al", 1.48, -4.46, 1.5], ["Al", 1.5, -1.5, -1.48], ["Al", 4.48, -7.45, -10.54], ["Rh", 0.0, -5.95, 3.0], ["Rh", 14.85, -8.92, 8.98], ["Rh", 2.98, -14.86, -6.02], ["Rh", 2.82, -14.88, -3.02], ["Rh", 2.98, -11.88, -6.03], ["Rh", 2.99, -11.91, -3.02], ["Rh", 2.97, -11.89, 0.0], ["Rh", 2.96, -11.89, 3.0], ["Rh", 2.97, -8.9, -9.02], ["Rh", 2.98, -8.91, -6.01], ["Rh", 2.98, -8.92, -3.01], ["Rh", 2.98, -8.91, 0.0], ["Rh", 2.98, -8.91, 3.0], ["Rh", 2.99, -5.93, -9.15], ["Rh", 2.98, -5.95, -5.84], ["Rh", 2.98, -5.95, -2.95], ["Rh", 2.97, -5.95, 0.01], ["Rh", 2.97, -5.94, 2.98], ["Rh", 2.98, -3.0, -6.02], ["Rh", 2.98, -2.98, -2.99], ["Rh", 2.97, -2.98, 0.0], ["Rh", 2.98, -0.01, 0.0], ["Rh", 5.96, -14.86, -6.02], ["Rh", 6.12, -14.85, -3.02], ["Rh", 5.96, -11.89, -6.08], ["Rh", 5.95, -11.91, -3.17], ["Rh", 5.94, -11.89, 0.15], ["Rh", 5.94, -11.89, 3.06], ["Rh", 5.96, -8.92, -9.03], ["Rh", 5.96, -8.92, -6.02], ["Rh", 5.95, -8.94, -3.01], ["Rh", 5.95, -8.93, 0.0], ["Rh", 5.94, -8.91, 3.0], ["Rh", 5.95, -8.91, 5.99], ["Rh", 5.95, -5.94, -9.01], ["Rh", 5.95, -5.95, -6.0], ["Rh", 5.95, -5.96, -3.0], ["Rh", 5.95, -5.96, -0.01], ["Rh", 5.94, -5.95, 2.99], ["Rh", 5.96, -2.96, -6.01], ["Rh", 5.95, -2.98, -3.0], ["Rh", 5.94, -2.98, 0.0], ["Rh", 5.94, -2.98, 3.0], ["Rh", 5.94, -0.01, 0.01], ["Rh", 8.99, -14.87, -3.02], ["Rh", 8.93, -11.89, -6.04], ["Rh", 8.91, -11.88, -3.02], ["Rh", 8.9, -11.88, 0.0], ["Rh", 8.92, -11.89, 3.0], ["Rh", 8.92, -8.92, -6.02], ["Rh", 8.92, -8.91, -3.02], ["Rh", 8.92, -8.91, -0.01], ["Rh", 8.92, -8.92, 3.0], ["Rh", 8.92, -8.91, 6.0], ["Rh", 8.95, -5.96, -9.02], ["Rh", 8.92, -5.96, -6.01], ["Rh", 8.92, -5.95, -3.01], ["Rh", 8.92, -5.95, -0.01], ["Rh", 8.92, -5.97, 2.99], ["Rh", 8.93, -2.98, -6.0], ["Rh", 8.92, -2.98, -3.01], ["Rh", 8.91, -2.99, -0.02], ["Rh", 8.91, -3.03, 2.99], ["Rh", 8.91, 0.0, 0.0], ["Rh", 11.91, -14.71, -3.03], ["Rh", 11.9, -11.89, -6.03], ["Rh", 11.89, -11.84, -3.02], ["Rh", 11.86, -11.89, -0.02], ["Rh", 11.88, -11.89, 2.97], ["Rh", 11.89, -8.93, -6.02], ["Rh", 11.88, -8.9, -3.02], ["Rh", 11.88, -8.91, -0.02], ["Rh", 11.9, -8.91, 2.98], ["Rh", 11.9, -8.9, 5.97], ["Rh", 11.91, -6.11, -9.03], ["Rh", 11.91, -5.95, -6.03], ["Rh", 11.89, -5.94, -3.01], ["Rh", 11.89, -5.94, -0.02], ["Rh", 11.88, -5.94, 2.99], ["Rh", 11.88, -5.93, 5.99], ["Rh", 11.89, -2.97, -6.03], ["Rh", 11.89, -2.97, -3.02], ["Rh", 11.89, -2.99, -0.02], ["Rh", 11.89, -2.97, 2.99], ["Rh", 11.89, -0.01, -0.07], ["Rh", 11.87, -0.01, 2.84], ["Rh", 14.84, -14.88, -3.03], ["Rh", 14.85, -11.88, -3.03], ["Rh", 14.81, -11.89, -0.02], ["Rh", 14.85, -11.87, 2.99], ["Rh", 14.87, -8.91, -6.02], ["Rh", 14.86, -8.92, -3.04], ["Rh", 14.86, -8.91, -0.07], ["Rh", 14.86, -8.91, 2.83], ["Rh", 14.86, -8.91, 6.12], ["Rh", 14.86, -5.95, -5.87], ["Rh", 14.86, -5.95, -2.96], ["Rh", 14.86, -5.95, 0.0], ["Rh", 14.86, -5.96, 2.99], ["Rh", 14.85, -5.95, 5.99], ["Rh", 14.87, -2.99, -6.01], ["Rh", 14.87, -2.97, -3.0], ["Rh", 14.86, -2.97, 0.0], ["Rh", 14.86, -2.98, 2.99], ["Rh", 14.86, 0.01, -0.01], ["Rh", 14.84, -0.01, 2.99]]}, "run_times": ["relaxations with the learned potential PET-MAD, and not DFT, 5 runs (55 to 218 atoms): 26 to 36 s each on 4 vCPUs (AMD EPYC).", "PBEsol relaxation, in VASP, 4 runs (212 to 218 atoms): 643 to 1,322 s each on 32 vCPUs (AMD EPYC).", "r²SCAN single point with optical matrix elements, in VASP, 6 runs (212 to 218 atoms): 1,139 to 2,719 s each on 32 vCPUs (AMD EPYC, Intel Xeon).", "PBEsol single point with optical matrix elements, in VASP, 6 runs (212 to 218 atoms): 793 to 2,380 s each on 32 vCPUs (AMD EPYC, Intel Xeon).", "LDA single point with optical matrix elements, in VASP, 6 runs (212 to 218 atoms): 850 to 2,089 s each on 32 vCPUs (AMD EPYC, Intel Xeon)."]}